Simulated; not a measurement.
{"formula": "La2RuPd3As4", "space_group": "P-4m2", "property": "relaxed structure and formation energy", "method": {"name": "r²SCAN", "program": "dft", "known_error": "On compounds other than oxides and halides in our tests, it missed measured formation enthalpies by 0.06 eV per atom and volumes by 1.6% on average. Its competing phases and elements may have used any of our builds. Put on one zero, their energies agreed within 0.13 meV per atom in nine of ten, but about one magnetic run in fifty ended in another state."}, "notes": ["A learned potential took the relaxation's first steps, and DFT finished it. No distortion of lower symmetry was looked for, except any that an order of spins or orbitals brings, so the crystal may be unstable against one.", "The hull is built from a list of measured and predicted phases of these elements, in the same method. Most of those were relaxed by a learned potential and then loosely by DFT, which in a few left the potential's cell as it was.", "In our tests the cohesive energies of 22 transition metals missed by 0.4 eV per atom on average, and a compound carries its elements' errors in proportion.", "The states at the Fermi level are averaged over about 0.1 eV.", "A label such as Pd1 counts that element's sites, in the structure's order.", "Our list of phases has no other structure of this formula, so none was compared.", "The calculation leaves out spin–orbit coupling, which is strong on Ru, and can change or remove the moments, and with them the order and any gap.", "r²SCAN can give a metal moments that are too large, or that the real one lacks, and can choose the wrong order."], "structure": {"cell": {"a": 4.389, "c": 10.065}, "sites": [["La", "2g", 0, 0.5, 0.2522], ["Ru", "1a", 0, 0, 0], ["Pd", "1b", 0.5, 0.5, 0], ["Pd", "2g", 0, 0.5, 0.6231], ["As", "1c", 0.5, 0.5, 0.5], ["As", "1d", 0, 0, 0.5], ["As", "2g", 0, 0.5, 0.8709]], "relaxed_in": "r²SCAN", "before_relaxation": {"source": "a calculated one from the Alexandria database", "space_group": "P-4m2", "cell": {"a": 4.411, "c": 10.093}, "sites": [["La", "2g", 0, 0.5, 0.2521], ["Ru", "1a", 0, 0, 0], ["Pd", "1b", 0.5, 0.5, 0], ["Pd", "2g", 0, 0.5, 0.6242], ["As", "1c", 0.5, 0.5, 0.5], ["As", "1d", 0, 0, 0.5], ["As", "2g", 0, 0.5, 0.8712]]}}, "values": {"formation_energy_eV_per_atom": -0.921, "energy_above_hull_meV_per_atom": 88, "cohesive_energy_eV_per_atom": 4.71, "band_gap_eV": 0.0, "states_at_fermi_level_per_eV_per_atom": 0.31, "unenhanced_sommerfeld_coefficient_mJ_per_K2_per_mol_of_atoms": 0.73, "density_g_per_cm3": 8.55, "volume_Å3_per_atom": 19.39, "magnetic_order": "antiferromagnetic", "kind_of_order_is_decided_in_this_method": true, "net_moment_μB_per_formula_unit": 0.0, "dimensions_of_bonding": 3, "is_polar": false, "nearest_neighbours_Å": {"Pd–As": 2.49, "Ru–As": 2.55, "La–As": 3.32}, "neighbours": {"La": "8 As (4 at 3.32 and 4 at 3.34 Å), 6 Pd (4 at 3.35 and 2 at 3.36 Å) and 2 Ru at 3.36 Å [1 more As at 3.84 Å]", "Ru": "4 As at 2.55 Å, 4 Pd at 3.10 Å and 4 La at 3.36 Å [RuAs₄ tetrahedron, angles 105 to 119°]", "Pd1": "4 As at 2.55 Å, 4 Ru at 3.10 Å and 4 La at 3.36 Å [PdAs₄ tetrahedron, angles 105 to 119°]", "Pd2": "5 As (1 at 2.49 and 4 at 2.52 Å) and 4 La at 3.35 Å [distorted PdAs₅ square pyramid]", "As1 and As2": "4 Pd at 2.52 Å and 4 La at 3.32 Å", "As3": "3 Pd (1 at 2.49 and 2 at 2.55 Å), 2 Ru at 2.55 Å and 4 La at 3.34 Å"}, "shortest_distances_of_other_pairs_Å": {"Pd–Pd": 3.97}, "lowest_mixture_of_other_formulas": [{"formula": "LaPdAs", "space_group": "P6_3/mmc", "share_of_atoms": 0.45, "formation_energy_eV_per_atom": -1.398, "structure_is_from": "the Materials Project"}, {"formula": "LaPd3As2", "space_group": "C2/m", "share_of_atoms": 0.3, "formation_energy_eV_per_atom": -0.926, "structure_is_by_analogy": true}, {"formula": "RuAs2", "space_group": "Pnnm", "share_of_atoms": 0.225, "formation_energy_eV_per_atom": -0.451, "structure_is_from": "the Materials Project"}, {"formula": "Ru", "share_of_atoms": 0.025}], "energy_above_that_mixture_meV_per_atom": 88}, "notes_on_the_results": {"notes": ["Through its 8 As, La shares faces with 4 La and 5 Pd, edges with 4 La, 2 Ru and 2 Pd, and corners with 4 La, 4 Ru and 8 Pd. Through its 4 As, Ru shares edges with 4 La and 4 Pd, and corners with 8 La, 4 Ru (Ru–As–Ru 119°) and 4 Pd. Through its 4 As, Pd1 shares edges with 4 La and 4 Ru, and corners with 8 La and 8 Pd (Pd–As–Pd 119 to 121°). Through its 5 As, Pd2 shares faces with 5 La, edges with 4 Pd, and corners with 4 La, 2 Ru and 6 Pd (Pd–As–Pd 121°).", "The formation energy is relative to double hcp La, hcp Ru, fcc Pd (ferromagnetic in r²SCAN, unlike the real metal; the moments lower that metal by about 10 meV per Pd atom) and black As (not its usual form)."]}, "run_times": {"relaxation_and_ground_state": ["The learned potential PET-MAD, first guess at the structure, which DFT may not use (10 atoms): 13 s on 4 vCPUs (AMD EPYC).", "r²SCAN single point, 6 runs (10 atoms): from 13 s (192 k-points, light settings) to 28 s (256 k-points, spin-polarised, light settings) on 4 vCPUs (AMD EPYC), summing to 1.9 min.", "r²SCAN single point, 8 runs (spin-polarised): from 17 s (20 atoms, 100 k-points, light settings) to 76 s (20 atoms, 256 k-points) on 16 vCPUs (AMD EPYC), summing to 4.1 min.", "r²SCAN relaxation, 3 runs (spin-polarised): from 27 s (10 atoms, 196 k-points, 6 steps) to 42 s (20 atoms, 100 k-points, 4 steps) on 16 vCPUs (AMD EPYC), summing to 1.7 min.", "r²SCAN single point with band energies (20 atoms, 256 k-points, bands at 72 k-points, spin-polarised): 1.9 min on 16 vCPUs (AMD EPYC).", "Together these used 2.2 vCPU-hours."]}}